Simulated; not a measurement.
{"material": "amorphous B₂O₃ on 4H-SiC", "family": "amorphous insulators on GaN and silicon carbide", "design": {"channel": "4H-SiC", "host": "B", "guest": null, "share": 0.1, "nitrogen": 0}, "what": "one periodic stack of amorphous B₂O₃ and 4H-SiC(0001), with two interfaces", "formula": "B50C120H24O87Si120", "method": "Quenched from the melt with the learned potential PET-MAD, and partly relaxed in r²SCAN with the channel's inner planes held. The barriers use this stack's line-up, HSE06 edges for the channel, and dielectric-dependent PBE0 edges for the vibrating glass. The channel is two mirrored halves, whose backs are capped with hydrogen and face each other across a gap.", "check_against_measurements": {"summary": "Barriers for holes were compared with 18 photoemission values from three groups, mostly of simple oxides on GaN. A change of insulator within one group's values was 0.63 eV off, against 1.03 eV for predicting no change, but among the metal oxides alone it was hardly better than predicting no change. Barriers for electrons failed the same check (1.6 eV off, no better than no change), and oxynitrides, the interface's own dipole and the other properties are unchecked.", "properties": {"barrier for holes": {"bar": "missed, with an error in a change of 0.63 eV, where 0.5 was allowed and predicting no change gives 1.03", "least_change_taken_as_resolved": "0.65 eV"}}, "failed": {"barrier for electrons": "an error in a change of 1.63 eV, against a bar of 0.50 and 1.60 for predicting no change"}}, "known_limit": "Against 12 measured cases on GaN and SiC, ten of this method's conduction edges were within about 0.8 eV, as often high as low. MgO's was about 3 eV too low, and that of an oxide of Al and Ti 1.5 eV too high. So a change in the barrier for electrons between insulators was no better than predicting none.", "caveats": ["By our own rule, a cell is partly crystallised if its cations' strongest Bragg peak is over half a perfect crystal's. Glassy ones have 0.15 to 0.4 of it, and some lie between.", "The hybrid's gaps of these glasses can miss those of real films by about 2 eV either way. Silica's is 9.9 eV against a measured 8.9 (Afanas'ev and Stesmans, 2000), and MgO's barriers on GaN are 2.3 eV for holes and 0.1 for electrons, against a measured 1.2 and 2.8 (Supardan and colleagues, 2019)."], "quench_ps": 13.8, "partly_crystallised": false, "strongest_bragg_peak_of_the_cations": 0.274, "barriers_ev": {"electrons": 3.762, "holes": 3.485}, "r2scan_gap_at_one_k_point_ev": 2.944, "largest_force_left_ev_angstrom": 0.213, "structure_from_learned_potential": {"lattice_angstrom": [[9.228, 5.328, 0.0], [-9.228, 5.328, 0.0], [0.0, 0.0, 47.452]], "sites_fractional": [["Si", 0.0017, 0.5016, 0.577], ["Si", 0.1581, 0.834, 0.5781], ["Si", 0.0026, 0.0089, 0.5764], ["Si", 0.1642, 0.3292, 0.5761], ["Si", 0.3331, 0.6627, 0.578], ["Si", 0.3353, 0.1638, 0.5769], ["Si", 0.4951, 0.5012, 0.5779], ["Si", 0.668, 0.8375, 0.5803], ["Si", 0.4932, 0.9988, 0.5767], ["Si", 0.6685, 0.332, 0.577], ["Si", 0.8365, 0.6707, 0.5775], ["Si", 0.828, 0.1696, 0.5769], ["C", 0.1682, 0.67, 0.5654], ["C", 0.3272, 0.9957, 0.5635], ["C", 0.1712, 0.168, 0.5631], ["C", 0.3298, 0.4977, 0.5634], ["C", 0.4997, 0.833, 0.5658], ["C", 0.5015, 0.3357, 0.5656], ["C", 0.666, 0.6685, 0.5662], ["C", 0.8315, 0.003, 0.5651], ["C", 0.6614, 0.1644, 0.5631], ["C", 0.834, 0.5017, 0.5645], ["C", 0.9973, 0.8379, 0.5636], ["C", 0.9985, 0.3333, 0.5639], ["Si", 0.1673, 0.6676, 0.5249], ["Si", 0.3316, 0.9987, 0.5242], ["Si", 0.1678, 0.1667, 0.5239], ["Si", 0.3325, 0.4995, 0.5241], ["Si", 0.5003, 0.8332, 0.5251], ["Si", 0.5003, 0.334, 0.5249], ["Si", 0.6666, 0.6675, 0.5253], ["Si", 0.8323, 0.0, 0.5248], ["Si", 0.6657, 0.1661, 0.524], ["Si", 0.8334, 0.5003, 0.5245], ["Si", 0.9997, 0.8344, 0.5242], ["Si", 0.9997, 0.3334, 0.5243], ["C", 0.1667, 0.5, 0.5113], ["C", 0.3333, 0.8333, 0.5113], ["C", 0.1667, 1.0, 0.5113], ["C", 0.3333, 0.3333, 0.5113], ["C", 0.5, 0.6667, 0.5113], ["C", 0.5, 0.1667, 0.5113], ["C", 0.6667, 0.5, 0.5113], ["C", 0.8333, 0.8333, 0.5113], ["C", 0.6667, 1.0, 0.5113], ["C", 0.8333, 0.3333, 0.5113], ["C", 0.0, 0.6667, 0.5113], ["C", 0.0, 0.1667, 0.5113], ["Si", 0.1667, 0.5, 0.4714], ["Si", 0.3333, 0.8333, 0.4714], ["Si", 0.1667, 1.0, 0.4714], ["Si", 0.3333, 0.3333, 0.4714], ["Si", 0.5, 0.6667, 0.4714], ["Si", 0.5, 0.1667, 0.4714], ["Si", 0.6667, 0.5, 0.4714], ["Si", 0.8333, 0.8333, 0.4714], ["Si", 0.6667, 1.0, 0.4714], ["Si", 0.8333, 0.3333, 0.4714], ["Si", 0.0, 0.6667, 0.4714], ["Si", 0.0, 0.1667, 0.4714], ["C", 0.1667, 0.6667, 0.4581], ["C", 0.3333, 0.0, 0.4581], ["C", 0.1667, 0.1667, 0.4581], ["C", 0.3333, 0.5, 0.4581], ["C", 0.5, 0.8333, 0.4581], ["C", 0.5, 0.3333, 0.4581], ["C", 0.6667, 0.6667, 0.4581], ["C", 0.8333, 0.0, 0.4581], ["C", 0.6667, 0.1667, 0.4581], ["C", 0.8333, 0.5, 0.4581], ["C", 0.0, 0.8333, 0.4581], ["C", 0.0, 0.3333, 0.4581], ["Si", 0.1667, 0.6667, 0.4183], ["Si", 0.3333, 0.0, 0.4183], ["Si", 0.1667, 0.1667, 0.4183], ["Si", 0.3333, 0.5, 0.4183], ["Si", 0.5, 0.8333, 0.4183], ["Si", 0.5, 0.3333, 0.4183], ["Si", 0.6667, 0.6667, 0.4183], ["Si", 0.8333, 0.0, 0.4183], ["Si", 0.6667, 0.1667, 0.4183], ["Si", 0.8333, 0.5, 0.4183], ["Si", 0.0, 0.8333, 0.4183], ["Si", 0.0, 0.3333, 0.4183], ["C", 1.0, 0.5, 0.4052], ["C", 0.1667, 0.8333, 0.4052], ["C", 0.0, 0.0, 0.4052], ["C", 0.1667, 0.3333, 0.4052], ["C", 0.3333, 0.6667, 0.4052], ["C", 0.3333, 0.1667, 0.4052], ["C", 0.5, 0.5, 0.4052], ["C", 0.6667, 0.8333, 0.4052], ["C", 0.5, 1.0, 0.4052], ["C", 0.6667, 0.3333, 0.4052], ["C", 0.8333, 0.6667, 0.4052], ["C", 0.8333, 0.1667, 0.4052], ["Si", 1.0, 0.5, 0.3653], ["Si", 0.1667, 0.8333, 0.3653], ["Si", 0.0, 0.0, 0.3653], ["Si", 0.1667, 0.3333, 0.3653], ["Si", 0.3333, 0.6667, 0.3653], ["Si", 0.3333, 0.1667, 0.3653], ["Si", 0.5, 0.5, 0.3653], ["Si", 0.6667, 0.8333, 0.3653], ["Si", 0.5, 1.0, 0.3653], ["Si", 0.6667, 0.3333, 0.3653], ["Si", 0.8333, 0.6667, 0.3653], ["Si", 0.8333, 0.1667, 0.3653], ["C", 0.1667, 0.6667, 0.352], ["C", 0.3333, 0.0, 0.352], ["C", 0.1667, 0.1667, 0.352], ["C", 0.3333, 0.5, 0.352], ["C", 0.5, 0.8333, 0.352], ["C", 0.5, 0.3333, 0.352], ["C", 0.6667, 0.6667, 0.352], ["C", 0.8333, 0.0, 0.352], ["C", 0.6667, 0.1667, 0.352], ["C", 0.8333, 0.5, 0.352], ["C", 0.0, 0.8333, 0.352], ["C", 0.0, 0.3333, 0.352], ["H", 0.1667, 0.6667, 0.3294], ["H", 0.3333, 0.0, 0.3294], ["H", 0.1667, 0.1667, 0.3294], ["H", 0.3333, 0.5, 0.3294], ["H", 0.5, 0.8333, 0.3294], ["H", 0.5, 0.3333, 0.3294], ["H", 0.6667, 0.6667, 0.3294], ["H", 0.8333, 0.0, 0.3294], ["H", 0.6667, 0.1667, 0.3294], ["H", 0.8333, 0.5, 0.3294], ["H", 0.0, 0.8333, 0.3294], ["H", 0.0, 0.3333, 0.3294], ["Si", 0.9956, 0.5057, 0.9992], ["Si", 0.1711, 0.8445, 0.9992], ["Si", 0.9952, 0.0062, 0.9997], ["Si", 0.1703, 0.3414, 0.0006], ["Si", 0.3318, 0.6628, 0.9999], ["Si", 0.3316, 0.1649, 0.0009], ["Si", 0.5008, 0.4977, 0.0011], ["Si", 0.6622, 0.8372, 0.9999], ["Si", 0.5009, 0.9978, 0.0007], ["Si", 0.6621, 0.337, 0.0003], ["Si", 0.8372, 0.6688, 0.0003], ["Si", 0.8368, 0.1689, 1.0], ["C", 0.1663, 0.6713, 0.0114], ["C", 0.3368, 0.0022, 0.014], ["C", 0.1651, 0.1698, 0.0127], ["C", 0.3367, 0.5019, 0.0142], ["C", 0.4957, 0.8302, 0.014], ["C", 0.4965, 0.3313, 0.0144], ["C", 0.6684, 0.6702, 0.0118], ["C", 0.8298, 0.001, 0.014], ["C", 0.6683, 0.1701, 0.0117], ["C", 0.8306, 0.5008, 0.0141], ["C", 0.0013, 0.8398, 0.0123], ["C", 0.0009, 0.3394, 0.0125], ["Si", 0.1667, 0.6678, 0.0524], ["Si", 0.334, 0.0, 0.0534], ["Si", 0.1663, 0.1673, 0.0529], ["Si", 0.3341, 0.5003, 0.0535], ["Si", 0.4989, 0.8323, 0.0534], ["Si", 0.4992, 0.3326, 0.0536], ["Si", 0.6672, 0.6677, 0.0526], ["Si", 0.8326, 0.9999, 0.0533], ["Si", 0.6672, 0.1675, 0.0526], ["Si", 0.8329, 0.4999, 0.0534], ["Si", 0.0003, 0.8347, 0.0527], ["Si", 1.0, 0.3346, 0.0528], ["C", 0.1667, 0.5, 0.0662], ["C", 0.3333, 0.8333, 0.0662], ["C", 0.1667, 1.0, 0.0662], ["C", 0.3333, 0.3333, 0.0662], ["C", 0.5, 0.6667, 0.0662], ["C", 0.5, 0.1667, 0.0662], ["C", 0.6667, 0.5, 0.0662], ["C", 0.8333, 0.8333, 0.0662], ["C", 0.6667, 1.0, 0.0662], ["C", 0.8333, 0.3333, 0.0662], ["C", 0.0, 0.6667, 0.0662], ["C", 0.0, 0.1667, 0.0662], ["Si", 0.1667, 0.5, 0.1061], ["Si", 0.3333, 0.8333, 0.1061], ["Si", 0.1667, 1.0, 0.1061], ["Si", 0.3333, 0.3333, 0.1061], ["Si", 0.5, 0.6667, 0.1061], ["Si", 0.5, 0.1667, 0.1061], ["Si", 0.6667, 0.5, 0.1061], ["Si", 0.8333, 0.8333, 0.1061], ["Si", 0.6667, 1.0, 0.1061], ["Si", 0.8333, 0.3333, 0.1061], ["Si", 0.0, 0.6667, 0.1061], ["Si", 0.0, 0.1667, 0.1061], ["C", 0.1667, 0.6667, 0.1194], ["C", 0.3333, 0.0, 0.1194], ["C", 0.1667, 0.1667, 0.1194], ["C", 0.3333, 0.5, 0.1194], ["C", 0.5, 0.8333, 0.1194], ["C", 0.5, 0.3333, 0.1194], ["C", 0.6667, 0.6667, 0.1194], ["C", 0.8333, 0.0, 0.1194], ["C", 0.6667, 0.1667, 0.1194], ["C", 0.8333, 0.5, 0.1194], ["C", 0.0, 0.8333, 0.1194], ["C", 0.0, 0.3333, 0.1194], ["Si", 0.1667, 0.6667, 0.1592], ["Si", 0.3333, 0.0, 0.1592], ["Si", 0.1667, 0.1667, 0.1592], ["Si", 0.3333, 0.5, 0.1592], ["Si", 0.5, 0.8333, 0.1592], ["Si", 0.5, 0.3333, 0.1592], ["Si", 0.6667, 0.6667, 0.1592], ["Si", 0.8333, 0.0, 0.1592], ["Si", 0.6667, 0.1667, 0.1592], ["Si", 0.8333, 0.5, 0.1592], ["Si", 0.0, 0.8333, 0.1592], ["Si", 0.0, 0.3333, 0.1592], ["C", 1.0, 0.5, 0.1723], ["C", 0.1667, 0.8333, 0.1723], ["C", 0.0, 0.0, 0.1723], ["C", 0.1667, 0.3333, 0.1723], ["C", 0.3333, 0.6667, 0.1723], ["C", 0.3333, 0.1667, 0.1723], ["C", 0.5, 0.5, 0.1723], ["C", 0.6667, 0.8333, 0.1723], ["C", 0.5, 1.0, 0.1723], ["C", 0.6667, 0.3333, 0.1723], ["C", 0.8333, 0.6667, 0.1723], ["C", 0.8333, 0.1667, 0.1723], ["Si", 1.0, 0.5, 0.2122], ["Si", 0.1667, 0.8333, 0.2122], ["Si", 0.0, 0.0, 0.2122], ["Si", 0.1667, 0.3333, 0.2122], ["Si", 0.3333, 0.6667, 0.2122], ["Si", 0.3333, 0.1667, 0.2122], ["Si", 0.5, 0.5, 0.2122], ["Si", 0.6667, 0.8333, 0.2122], ["Si", 0.5, 1.0, 0.2122], ["Si", 0.6667, 0.3333, 0.2122], ["Si", 0.8333, 0.6667, 0.2122], ["Si", 0.8333, 0.1667, 0.2122], ["C", 0.1667, 0.6667, 0.2255], ["C", 0.3333, 0.0, 0.2255], ["C", 0.1667, 0.1667, 0.2255], ["C", 0.3333, 0.5, 0.2255], ["C", 0.5, 0.8333, 0.2255], ["C", 0.5, 0.3333, 0.2255], ["C", 0.6667, 0.6667, 0.2255], ["C", 0.8333, 0.0, 0.2255], ["C", 0.6667, 0.1667, 0.2255], ["C", 0.8333, 0.5, 0.2255], ["C", 0.0, 0.8333, 0.2255], ["C", 0.0, 0.3333, 0.2255], ["H", 0.1667, 0.6667, 0.2481], ["H", 0.3333, 0.0, 0.2481], ["H", 0.1667, 0.1667, 0.2481], ["H", 0.3333, 0.5, 0.2481], ["H", 0.5, 0.8333, 0.2481], ["H", 0.5, 0.3333, 0.2481], ["H", 0.6667, 0.6667, 0.2481], ["H", 0.8333, 0.0, 0.2481], ["H", 0.6667, 0.1667, 0.2481], ["H", 0.8333, 0.5, 0.2481], ["H", 0.0, 0.8333, 0.2481], ["H", 0.0, 0.3333, 0.2481], ["B", 0.3237, 0.1078, 0.8595], ["B", 0.9096, 0.6197, 0.7548], ["O", 0.3624, 0.0752, 0.748], ["B", 0.08, 0.6719, 0.6799], ["O", 0.921, 0.8841, 0.6963], ["O", 0.8188, 0.1908, 0.6112], ["B", 0.921, 0.9045, 0.725], ["B", 0.1791, 0.19, 0.676], ["O", 0.4371, 0.7391, 0.8456], ["O", 0.3268, 0.6333, 0.9655], ["O", 0.8782, 0.2964, 0.8423], ["O", 0.0405, 0.3329, 0.7269], ["O", 0.1334, 0.2121, 0.7011], ["B", 0.6668, 0.566, 0.7351], ["B", 0.0781, 0.0215, 0.7663], ["O", 0.9803, 0.5214, 0.9647], ["B", 0.4219, 0.0858, 0.6246], ["B", 0.9046, 0.5784, 0.9512], ["O", 0.6484, 0.3575, 0.966], ["O", 0.2637, 0.2597, 0.9154], ["O", 0.1818, 0.0181, 0.7823], ["B", 0.8104, 0.2758, 0.8677], ["B", 0.4741, 0.6338, 0.6723], ["O", 0.9701, 0.8403, 0.6501], ["O", 0.2198, 0.0197, 0.9238], ["O", 0.2985, 0.4508, 0.7362], ["O", 0.0091, 0.2991, 0.7996], ["O", 0.6874, 0.8148, 0.9014], ["O", 0.8544, 0.1606, 0.9656], ["O", 0.9646, 0.6008, 0.7308], ["O", 0.6776, 0.5229, 0.7081], ["O", 0.9404, 0.1177, 0.9229], ["O", 0.4723, 0.5072, 0.6121], ["O", 0.0178, 0.0428, 0.6104], ["B", 0.3133, 0.038, 0.7748], ["O", 0.8869, 0.1557, 0.6945], ["B", 0.9655, 0.4921, 0.6385], ["O", 0.8547, 0.3617, 0.6473], ["O", 0.5288, 0.2948, 0.7275], ["O", 0.4629, 0.2142, 0.8653], ["B", 0.2162, 0.3543, 0.9111], ["O", 0.6825, 0.8233, 0.7836], ["B", 0.3928, 0.5589, 0.6259], ["O", 0.3401, 0.6378, 0.6122], ["B", 0.7693, 0.0356, 0.6834], ["O", 0.5552, 0.3228, 0.6774], ["O", 0.5474, 0.5719, 0.7428], ["B", 0.9572, 0.2195, 0.9027], ["B", 0.1697, 0.4471, 0.7363], ["O", 0.8402, 0.215, 0.8905], ["O", 0.4753, 0.0079, 0.6109], ["O", 0.0289, 0.6152, 0.654], ["O", 0.8651, 0.6893, 0.6117], ["O", 0.9843, 0.0276, 0.9653], ["B", 0.9911, 0.1593, 0.7973], ["O", 0.6504, 0.9628, 0.7001], ["O", 0.3254, 0.4902, 0.8457], ["B", 0.4317, 0.203, 0.6685], ["B", 0.5796, 0.9215, 0.952], ["B", 0.2952, 0.3725, 0.8322], ["O", 0.0446, 0.955, 0.7403], ["O", 0.5947, 0.7476, 0.6609], ["B", 0.6602, 0.6919, 0.8877], ["O", 0.1842, 0.3705, 0.9665], ["O", 0.9119, 0.0974, 0.8223], ["B", 0.5884, 0.3779, 0.7039], ["B", 0.7386, 0.7549, 0.7986], ["O", 0.2865, 0.4901, 0.924], ["B", 0.0925, 0.1733, 0.6244], ["B", 0.0184, 0.2317, 0.7068], ["B", 0.3937, 0.0001, 0.8219], ["O", 0.5073, 0.4797, 0.9668], ["O", 0.4494, 0.1061, 0.6524], ["B", 0.4877, 0.1537, 0.7338], ["O", 0.1309, 0.6085, 0.6979], ["B", 0.5085, 0.8845, 0.8516], ["O", 0.9867, 0.663, 0.7794], ["B", 0.6184, 0.894, 0.9], ["B", 0.0875, 0.5958, 0.7255], ["B", 0.7529, 0.5585, 0.9128], ["B", 0.9917, 0.787, 0.6256], ["B", 0.2412, 0.0157, 0.9518], ["O", 0.0818, 0.7944, 0.6886], ["O", 0.5801, 0.9363, 0.9239], ["O", 0.7659, 0.9948, 0.6558], ["O", 0.6854, 0.3195, 0.6114], ["B", 0.9284, 0.2365, 0.8241], ["O", 0.2572, 0.2574, 0.8203], ["O", 0.5087, 0.9805, 0.9666], ["O", 0.217, 0.0916, 0.8777], ["O", 0.1552, 0.3054, 0.6105], ["B", 0.5903, 0.4336, 0.9527], ["O", 0.009, 0.5048, 0.611], ["B", 0.9925, 0.8411, 0.6783], ["O", 0.7703, 0.5976, 0.7552], ["O", 0.6715, 0.8469, 0.6146], ["B", 0.4318, 0.5463, 0.7259], ["O", 0.6063, 0.426, 0.84], ["O", 0.0123, 0.0977, 0.7746], ["O", 0.1008, 0.176, 0.6526], ["O", 0.637, 0.9583, 0.7508], ["O", 0.7922, 0.8702, 0.7372], ["O", 0.4001, 0.0206, 0.7937], ["O", 0.5399, 0.6143, 0.8715], ["O", 0.4551, 0.6148, 0.7006], ["B", 0.442, 0.6212, 0.8543], ["O", 0.3699, 0.536, 0.6544], ["B", 0.7011, 0.5488, 0.8262], ["B", 0.9264, 0.1017, 0.9511], ["O", 0.2985, 0.1756, 0.6759], ["B", 0.7819, 0.2841, 0.6236], ["O", 0.6199, 0.473, 0.9253], ["O", 0.7579, 0.6436, 0.8911], ["O", 0.5887, 0.9388, 0.8754], ["O", 0.1628, 0.5665, 0.745], ["O", 0.2937, 0.009, 0.8387], ["O", 0.8838, 0.7982, 0.7973], ["B", 0.7086, 0.8849, 0.7573], ["B", 0.676, 0.8629, 0.6438], ["B", 0.597, 0.3202, 0.8577], ["O", 0.4976, 0.9764, 0.8335], ["O", 0.852, 0.6559, 0.9661], ["O", 0.0947, 0.3233, 0.8957], ["O", 0.1822, 0.8814, 0.9651], ["O", 0.3213, 0.1437, 0.9666], ["O", 0.6502, 0.6371, 0.8157], ["O", 0.8753, 0.5608, 0.9232], ["O", 0.1263, 0.8352, 0.6125], ["B", 0.2687, 0.5002, 0.9519], ["O", 0.8405, 0.5816, 0.8204], ["O", 0.7121, 0.3207, 0.8707], ["B", 0.233, 0.1256, 0.9055], ["B", 0.9104, 0.685, 0.8001], ["B", 0.6203, 0.0063, 0.7251], ["O", 0.5699, 0.1007, 0.7234], ["O", 0.3504, 0.1489, 0.6113], ["O", 0.6481, 0.8561, 0.9656]]}, "structure_after_r2scan": {"lattice_angstrom": [[9.228, 5.328, 0.0], [-9.228, 5.328, 0.0], [0.0, 0.0, 47.452]], "sites_fractional": [["Si", 0.003, 0.4997, 0.5773], ["Si", 0.1606, 0.8317, 0.5775], ["Si", 0.0053, 0.0073, 0.5772], ["Si", 0.165, 0.3274, 0.5765], ["Si", 0.3343, 0.6614, 0.5779], ["Si", 0.338, 0.1626, 0.5765], ["Si", 0.4964, 0.5002, 0.5777], ["Si", 0.6702, 0.8356, 0.5795], ["Si", 0.4952, 0.9973, 0.5761], ["Si", 0.6696, 0.3308, 0.5774], ["Si", 0.8389, 0.6699, 0.578], ["Si", 0.8291, 0.1675, 0.577], ["C", 0.1691, 0.6677, 0.5652], ["C", 0.3288, 0.9943, 0.563], ["C", 0.1725, 0.1667, 0.5633], ["C", 0.3303, 0.496, 0.5634], ["C", 0.5014, 0.8315, 0.5655], ["C", 0.5032, 0.335, 0.5655], ["C", 0.6682, 0.667, 0.566], ["C", 0.8345, 0.0021, 0.5653], ["C", 0.663, 0.1636, 0.5631], ["C", 0.8353, 0.5007, 0.5648], ["C", 0.9991, 0.8369, 0.5637], ["C", 0.9997, 0.3318, 0.5642], ["Si", 0.1676, 0.6672, 0.5249], ["Si", 0.3317, 0.9984, 0.524], ["Si", 0.168, 0.1664, 0.5241], ["Si", 0.3323, 0.4989, 0.5242], ["Si", 0.5004, 0.8328, 0.525], ["Si", 0.5007, 0.3339, 0.5249], ["Si", 0.6672, 0.6669, 0.5253], ["Si", 0.8333, 0.0002, 0.5249], ["Si", 0.666, 0.166, 0.524], ["Si", 0.8335, 0.5001, 0.5248], ["Si", 0.9999, 0.8344, 0.5244], ["Si", 1.0, 0.3331, 0.5245], ["C", 0.1667, 0.5, 0.5113], ["C", 0.3333, 0.8333, 0.5113], ["C", 0.1667, 1.0, 0.5113], ["C", 0.3333, 0.3333, 0.5113], ["C", 0.5, 0.6667, 0.5113], ["C", 0.5, 0.1667, 0.5113], ["C", 0.6667, 0.5, 0.5113], ["C", 0.8333, 0.8333, 0.5113], ["C", 0.6667, 1.0, 0.5113], ["C", 0.8333, 0.3333, 0.5113], ["C", 0.0, 0.6667, 0.5113], ["C", 0.0, 0.1667, 0.5113], ["Si", 0.1667, 0.5, 0.4714], ["Si", 0.3333, 0.8333, 0.4714], ["Si", 0.1667, 1.0, 0.4714], ["Si", 0.3333, 0.3333, 0.4714], ["Si", 0.5, 0.6667, 0.4714], ["Si", 0.5, 0.1667, 0.4714], ["Si", 0.6667, 0.5, 0.4714], ["Si", 0.8333, 0.8333, 0.4714], ["Si", 0.6667, 1.0, 0.4714], ["Si", 0.8333, 0.3333, 0.4714], ["Si", 0.0, 0.6667, 0.4714], ["Si", 0.0, 0.1667, 0.4714], ["C", 0.1667, 0.6667, 0.4581], ["C", 0.3333, 0.0, 0.4581], ["C", 0.1667, 0.1667, 0.4581], ["C", 0.3333, 0.5, 0.4581], ["C", 0.5, 0.8333, 0.4581], ["C", 0.5, 0.3333, 0.4581], ["C", 0.6667, 0.6667, 0.4581], ["C", 0.8333, 0.0, 0.4581], ["C", 0.6667, 0.1667, 0.4581], ["C", 0.8333, 0.5, 0.4581], ["C", 0.0, 0.8333, 0.4581], ["C", 0.0, 0.3333, 0.4581], ["Si", 0.1667, 0.6667, 0.4183], ["Si", 0.3333, 0.0, 0.4183], ["Si", 0.1667, 0.1667, 0.4183], ["Si", 0.3333, 0.5, 0.4183], ["Si", 0.5, 0.8333, 0.4183], ["Si", 0.5, 0.3333, 0.4183], ["Si", 0.6667, 0.6667, 0.4183], ["Si", 0.8333, 0.0, 0.4183], ["Si", 0.6667, 0.1667, 0.4183], ["Si", 0.8333, 0.5, 0.4183], ["Si", 0.0, 0.8333, 0.4183], ["Si", 0.0, 0.3333, 0.4183], ["C", 1.0, 0.5, 0.4052], ["C", 0.1667, 0.8333, 0.4052], ["C", 0.0, 0.0, 0.4052], ["C", 0.1667, 0.3333, 0.4052], ["C", 0.3333, 0.6667, 0.4052], ["C", 0.3333, 0.1667, 0.4052], ["C", 0.5, 0.5, 0.4052], ["C", 0.6667, 0.8333, 0.4052], ["C", 0.5, 1.0, 0.4052], ["C", 0.6667, 0.3333, 0.4052], ["C", 0.8333, 0.6667, 0.4052], ["C", 0.8333, 0.1667, 0.4052], ["Si", 1.0, 0.5, 0.3653], ["Si", 0.1667, 0.8333, 0.3653], ["Si", 0.0, 0.0, 0.3653], ["Si", 0.1667, 0.3333, 0.3653], ["Si", 0.3333, 0.6667, 0.3653], ["Si", 0.3333, 0.1667, 0.3653], ["Si", 0.5, 0.5, 0.3653], ["Si", 0.6667, 0.8333, 0.3653], ["Si", 0.5, 1.0, 0.3653], ["Si", 0.6667, 0.3333, 0.3653], ["Si", 0.8333, 0.6667, 0.3653], ["Si", 0.8333, 0.1667, 0.3653], ["C", 0.1667, 0.6667, 0.352], ["C", 0.3333, 0.0, 0.352], ["C", 0.1667, 0.1667, 0.352], ["C", 0.3333, 0.5, 0.352], ["C", 0.5, 0.8333, 0.352], ["C", 0.5, 0.3333, 0.352], ["C", 0.6667, 0.6667, 0.352], ["C", 0.8333, 0.0, 0.352], ["C", 0.6667, 0.1667, 0.352], ["C", 0.8333, 0.5, 0.352], ["C", 0.0, 0.8333, 0.352], ["C", 0.0, 0.3333, 0.352], ["H", 0.1667, 0.6667, 0.3294], ["H", 0.3333, 0.0, 0.3294], ["H", 0.1667, 0.1667, 0.3294], ["H", 0.3333, 0.5, 0.3294], ["H", 0.5, 0.8333, 0.3294], ["H", 0.5, 0.3333, 0.3294], ["H", 0.6667, 0.6667, 0.3294], ["H", 0.8333, 0.0, 0.3294], ["H", 0.6667, 0.1667, 0.3294], ["H", 0.8333, 0.5, 0.3294], ["H", 0.0, 0.8333, 0.3294], ["H", 0.0, 0.3333, 0.3294], ["Si", 0.996, 0.5032, 0.9997], ["Si", 0.1706, 0.8422, 0.9992], ["Si", 0.995, 0.003, 0.0001], ["Si", 0.1697, 0.3394, 0.0006], ["Si", 0.3314, 0.661, 0.9998], ["Si", 0.3312, 0.1632, 0.0008], ["Si", 0.5007, 0.496, 0.0008], ["Si", 0.6621, 0.8355, 0.9999], ["Si", 0.5007, 0.9963, 0.0004], ["Si", 0.6622, 0.335, 0.0004], ["Si", 0.8374, 0.6667, 0.0001], ["Si", 0.8371, 0.1669, 0.9999], ["C", 0.1665, 0.6697, 0.0115], ["C", 0.3368, 0.0007, 0.0139], ["C", 0.1651, 0.1683, 0.0127], ["C", 0.3366, 0.5002, 0.0141], ["C", 0.4954, 0.8287, 0.0139], ["C", 0.4962, 0.3296, 0.0143], ["C", 0.6685, 0.6687, 0.0115], ["C", 0.8295, 0.9989, 0.0141], ["C", 0.6684, 0.1683, 0.0115], ["C", 0.8305, 0.4989, 0.0142], ["C", 0.001, 0.8373, 0.0125], ["C", 0.0006, 0.3372, 0.0126], ["Si", 0.1669, 0.6677, 0.0524], ["Si", 0.3341, 0.9998, 0.0533], ["Si", 0.1664, 0.1672, 0.0528], ["Si", 0.3343, 0.5, 0.0534], ["Si", 0.4986, 0.8319, 0.0532], ["Si", 0.4989, 0.3322, 0.0535], ["Si", 0.6672, 0.6674, 0.0525], ["Si", 0.8324, 0.9994, 0.0533], ["Si", 0.6672, 0.1672, 0.0525], ["Si", 0.8327, 0.4994, 0.0533], ["Si", 0.0001, 0.8341, 0.0527], ["Si", 0.9998, 0.3341, 0.0528], ["C", 0.1667, 0.5, 0.0662], ["C", 0.3333, 0.8333, 0.0662], ["C", 0.1667, 1.0, 0.0662], ["C", 0.3333, 0.3333, 0.0662], ["C", 0.5, 0.6667, 0.0662], ["C", 0.5, 0.1667, 0.0662], ["C", 0.6667, 0.5, 0.0662], ["C", 0.8333, 0.8333, 0.0662], ["C", 0.6667, 1.0, 0.0662], ["C", 0.8333, 0.3333, 0.0662], ["C", 0.0, 0.6667, 0.0662], ["C", 0.0, 0.1667, 0.0662], ["Si", 0.1667, 0.5, 0.1061], ["Si", 0.3333, 0.8333, 0.1061], ["Si", 0.1667, 1.0, 0.1061], ["Si", 0.3333, 0.3333, 0.1061], ["Si", 0.5, 0.6667, 0.1061], ["Si", 0.5, 0.1667, 0.1061], ["Si", 0.6667, 0.5, 0.1061], ["Si", 0.8333, 0.8333, 0.1061], ["Si", 0.6667, 1.0, 0.1061], ["Si", 0.8333, 0.3333, 0.1061], ["Si", 0.0, 0.6667, 0.1061], ["Si", 0.0, 0.1667, 0.1061], ["C", 0.1667, 0.6667, 0.1194], ["C", 0.3333, 0.0, 0.1194], ["C", 0.1667, 0.1667, 0.1194], ["C", 0.3333, 0.5, 0.1194], ["C", 0.5, 0.8333, 0.1194], ["C", 0.5, 0.3333, 0.1194], ["C", 0.6667, 0.6667, 0.1194], ["C", 0.8333, 0.0, 0.1194], ["C", 0.6667, 0.1667, 0.1194], ["C", 0.8333, 0.5, 0.1194], ["C", 0.0, 0.8333, 0.1194], ["C", 0.0, 0.3333, 0.1194], ["Si", 0.1667, 0.6667, 0.1592], ["Si", 0.3333, 0.0, 0.1592], ["Si", 0.1667, 0.1667, 0.1592], ["Si", 0.3333, 0.5, 0.1592], ["Si", 0.5, 0.8333, 0.1592], ["Si", 0.5, 0.3333, 0.1592], ["Si", 0.6667, 0.6667, 0.1592], ["Si", 0.8333, 0.0, 0.1592], ["Si", 0.6667, 0.1667, 0.1592], ["Si", 0.8333, 0.5, 0.1592], ["Si", 0.0, 0.8333, 0.1592], ["Si", 0.0, 0.3333, 0.1592], ["C", 1.0, 0.5, 0.1723], ["C", 0.1667, 0.8333, 0.1723], ["C", 0.0, 0.0, 0.1723], ["C", 0.1667, 0.3333, 0.1723], ["C", 0.3333, 0.6667, 0.1723], ["C", 0.3333, 0.1667, 0.1723], ["C", 0.5, 0.5, 0.1723], ["C", 0.6667, 0.8333, 0.1723], ["C", 0.5, 1.0, 0.1723], ["C", 0.6667, 0.3333, 0.1723], ["C", 0.8333, 0.6667, 0.1723], ["C", 0.8333, 0.1667, 0.1723], ["Si", 1.0, 0.5, 0.2122], ["Si", 0.1667, 0.8333, 0.2122], ["Si", 0.0, 0.0, 0.2122], ["Si", 0.1667, 0.3333, 0.2122], ["Si", 0.3333, 0.6667, 0.2122], ["Si", 0.3333, 0.1667, 0.2122], ["Si", 0.5, 0.5, 0.2122], ["Si", 0.6667, 0.8333, 0.2122], ["Si", 0.5, 1.0, 0.2122], ["Si", 0.6667, 0.3333, 0.2122], ["Si", 0.8333, 0.6667, 0.2122], ["Si", 0.8333, 0.1667, 0.2122], ["C", 0.1667, 0.6667, 0.2255], ["C", 0.3333, 0.0, 0.2255], ["C", 0.1667, 0.1667, 0.2255], ["C", 0.3333, 0.5, 0.2255], ["C", 0.5, 0.8333, 0.2255], ["C", 0.5, 0.3333, 0.2255], ["C", 0.6667, 0.6667, 0.2255], ["C", 0.8333, 0.0, 0.2255], ["C", 0.6667, 0.1667, 0.2255], ["C", 0.8333, 0.5, 0.2255], ["C", 0.0, 0.8333, 0.2255], ["C", 0.0, 0.3333, 0.2255], ["H", 0.1667, 0.6667, 0.2481], ["H", 0.3333, 0.0, 0.2481], ["H", 0.1667, 0.1667, 0.2481], ["H", 0.3333, 0.5, 0.2481], ["H", 0.5, 0.8333, 0.2481], ["H", 0.5, 0.3333, 0.2481], ["H", 0.6667, 0.6667, 0.2481], ["H", 0.8333, 0.0, 0.2481], ["H", 0.6667, 0.1667, 0.2481], ["H", 0.8333, 0.5, 0.2481], ["H", 0.0, 0.8333, 0.2481], ["H", 0.0, 0.3333, 0.2481], ["B", 0.3124, 0.07, 0.8614], ["B", 0.9385, 0.5792, 0.762], ["O", 0.3141, 0.0224, 0.7496], ["B", 0.0859, 0.6265, 0.6845], ["O", 0.8804, 0.8068, 0.6972], ["O", 0.817, 0.185, 0.6113], ["B", 0.8748, 0.8265, 0.7257], ["B", 0.1873, 0.1419, 0.677], ["O", 0.3996, 0.6823, 0.8491], ["O", 0.3268, 0.6313, 0.9653], ["O", 0.8177, 0.2245, 0.8406], ["O", 0.0674, 0.2919, 0.7194], ["O", 0.0779, 0.103, 0.6955], ["B", 0.6949, 0.4788, 0.7346], ["B", 0.0272, 0.9525, 0.7672], ["O", 0.9814, 0.516, 0.9652], ["B", 0.4037, 0.0617, 0.6239], ["B", 0.9055, 0.5719, 0.9517], ["O", 0.6482, 0.3547, 0.9661], ["O", 0.2565, 0.2529, 0.915], ["O", 0.134, 0.9598, 0.784], ["B", 0.7861, 0.2372, 0.8679], ["B", 0.5174, 0.6069, 0.669], ["O", 0.9935, 0.816, 0.6533], ["O", 0.2225, 0.0164, 0.9237], ["O", 0.3257, 0.3852, 0.7215], ["O", 0.9268, 0.2196, 0.7956], ["O", 0.6704, 0.7874, 0.9036], ["O", 0.8569, 0.1562, 0.9657], ["O", 0.0302, 0.5729, 0.7438], ["O", 0.7138, 0.4128, 0.7113], ["O", 0.9326, 0.0988, 0.9233], ["O", 0.4741, 0.507, 0.6118], ["O", 0.0286, 0.0387, 0.6116], ["B", 0.2641, 0.9773, 0.7761], ["O", 0.8544, 0.0984, 0.7011], ["B", 0.9808, 0.4792, 0.6394], ["O", 0.859, 0.3547, 0.6474], ["O", 0.5419, 0.1972, 0.7323], ["O", 0.4567, 0.1472, 0.8686], ["B", 0.2084, 0.348, 0.912], ["O", 0.6211, 0.7398, 0.7812], ["B", 0.3986, 0.563, 0.6257], ["O", 0.3413, 0.6373, 0.6121], ["B", 0.7491, 0.9886, 0.6852], ["O", 0.5581, 0.2142, 0.6821], ["O", 0.5661, 0.477, 0.738], ["B", 0.9473, 0.2012, 0.9037], ["B", 0.2057, 0.3925, 0.7279], ["O", 0.8303, 0.187, 0.89], ["O", 0.4745, 0.0013, 0.6102], ["O", 0.0706, 0.5835, 0.6571], ["O", 0.8712, 0.6912, 0.6122], ["O", 0.9824, 0.0184, 0.9657], ["B", 0.9345, 0.0918, 0.7958], ["O", 0.6155, 0.9056, 0.6969], ["O", 0.32, 0.4354, 0.8527], ["B", 0.4179, 0.1349, 0.6733], ["B", 0.5736, 0.9132, 0.9518], ["B", 0.267, 0.3391, 0.8327], ["O", 0.9952, 0.8781, 0.7423], ["O", 0.6394, 0.7151, 0.6566], ["B", 0.6605, 0.6756, 0.8881], ["O", 0.1833, 0.3686, 0.9664], ["O", 0.8764, 0.0381, 0.8229], ["B", 0.6053, 0.2726, 0.7082], ["B", 0.679, 0.6753, 0.797], ["O", 0.286, 0.4857, 0.9239], ["B", 0.1179, 0.171, 0.6247], ["B", 0.0009, 0.1655, 0.7046], ["B", 0.3537, 0.9447, 0.8227], ["O", 0.5074, 0.4773, 0.9664], ["O", 0.3875, 0.0403, 0.6518], ["B", 0.4353, 0.0549, 0.735], ["O", 0.1608, 0.5888, 0.7024], ["B", 0.4726, 0.8304, 0.8529], ["O", 0.9783, 0.628, 0.789], ["B", 0.5996, 0.8638, 0.9006], ["B", 0.1342, 0.5591, 0.7307], ["B", 0.7567, 0.5512, 0.913], ["B", 0.0012, 0.7791, 0.6261], ["B", 0.242, 0.0125, 0.9518], ["O", 0.0325, 0.7102, 0.6941], ["O", 0.5646, 0.9168, 0.9235], ["O", 0.7689, 0.9698, 0.6572], ["O", 0.6876, 0.3179, 0.6118], ["B", 0.8696, 0.1663, 0.8223], ["O", 0.2096, 0.2424, 0.8153], ["O", 0.5078, 0.9779, 0.9662], ["O", 0.2165, 0.0882, 0.8775], ["O", 0.1568, 0.3007, 0.611], ["B", 0.5906, 0.4302, 0.9526], ["O", 0.0111, 0.502, 0.6112], ["B", 0.9682, 0.7772, 0.681], ["O", 0.7971, 0.5406, 0.7551], ["O", 0.6788, 0.8453, 0.6137], ["B", 0.4715, 0.4741, 0.7179], ["O", 0.5584, 0.3622, 0.8426], ["O", 0.959, 0.0289, 0.7737], ["O", 0.175, 0.1813, 0.6504], ["O", 0.5823, 0.8751, 0.7476], ["O", 0.7443, 0.7937, 0.7364], ["O", 0.3501, 0.9534, 0.7942], ["O", 0.5489, 0.596, 0.8702], ["O", 0.5307, 0.5594, 0.6948], ["B", 0.4281, 0.578, 0.8572], ["O", 0.3893, 0.5494, 0.6545], ["B", 0.6486, 0.481, 0.8271], ["B", 0.9232, 0.0905, 0.9516], ["O", 0.3114, 0.1474, 0.6864], ["B", 0.7827, 0.2803, 0.6238], ["O", 0.6216, 0.4687, 0.9251], ["O", 0.7661, 0.6379, 0.8913], ["O", 0.5643, 0.8951, 0.8749], ["O", 0.2144, 0.5062, 0.7431], ["O", 0.2676, 0.9755, 0.8396], ["O", 0.826, 0.7275, 0.7972], ["B", 0.6555, 0.8053, 0.7553], ["B", 0.694, 0.8426, 0.6424], ["B", 0.576, 0.272, 0.8608], ["O", 0.4509, 0.9114, 0.8339], ["O", 0.8541, 0.6519, 0.966], ["O", 0.0819, 0.3159, 0.8986], ["O", 0.1822, 0.8786, 0.9651], ["O", 0.3209, 0.141, 0.9665], ["O", 0.5904, 0.555, 0.8133], ["O", 0.8761, 0.5502, 0.9238], ["O", 0.1328, 0.8292, 0.6122], ["B", 0.2686, 0.4981, 0.9519], ["O", 0.7914, 0.5218, 0.8233], ["O", 0.7052, 0.3016, 0.8726], ["B", 0.2313, 0.1207, 0.9055], ["B", 0.8689, 0.6287, 0.804], ["B", 0.5549, 0.9131, 0.7218], ["O", 0.4519, 0.9531, 0.7208], ["O", 0.3539, 0.1447, 0.6106], ["O", 0.6469, 0.8537, 0.9656]]}, "definitions": "The barrier for holes is the channel's valence edge less the insulator's, and that for electrons is the insulator's conduction edge less the channel's. By our own rule, the glass's valence edge passes over one filled level for every 20 anions, which in oxides usually puts it 0.2 to 0.7 eV under the highest, and with nitrogen can put it further. Its conduction edge passes over up to as many empty levels that are spread over fewer than ten atoms.", "run_times": ["r²SCAN and HSE06 on the channel's crystal (8 atoms): 8 s on 16 vCPUs (Intel Xeon).", "melt, quench and vibrations of the glass with PET-MAD, 6 runs (130 atoms): 1,594 to 1,760 s each on 4 vCPUs (Intel Xeon).", "r²SCAN relaxation of the glass in the DFT code, 6 runs (130 atoms): 505 to 1,236 s each on 16 vCPUs (AMD EPYC, Intel Xeon).", "levels of the glass in the DFT code, once with HSE06 and twice with dielectric-dependent PBE0, 6 runs (130 atoms): 222 to 370 s each on 16 vCPUs (AMD EPYC, Intel Xeon).", "melt and quench of the insulator on the channel with PET-MAD, 10 runs (305 atoms): 872 to 2,175 s each on 16 vCPUs (AMD EPYC, Intel Xeon).", "r²SCAN relaxation of the stack in the DFT code, 10 runs (401 atoms): 221 to 956 s each on 16 vCPUs (AMD EPYC, Intel Xeon)."]}